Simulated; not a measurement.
{"material": "amorphous SiO₂/largely crystalline HfO₂ with an oxide layer of 75% Mo and 25% Tc", "family": "dipole layers between amorphous silica and largely crystalline hafnia", "design": {"dopant": "Tc", "codopant": "Mo", "share": 75}, "added_cations_1e14_per_cm2": {"Mo": 5.44, "Tc": 1.81}, "method": "Learned potentials made this structure. NEP89 quenched the two films, and PET-MAD relaxed them, and then, with every mass set to 25 u, melted the middle of the stack at 5000 K, held it at 3200 K for 4.5 ps, cooled it to 1400 K in 9 ps and then to 100 K, and relaxed it. r²SCAN at 500 eV (PAW, Γ point, dipole correction) then relaxed it for up to 12 steps, towards 0.12 eV/Å. Atoms tagged 0 stayed where the potentials put them, and those tagged 2 moved as one body. The undoped stacks' and crystalline oxides' values were calculated beforehand in the DFT code, with the same PAW files. A threshold shift is the vacuum step of a blank, which is the same stack with a layer of HfO₂, less this stack's. In trials with Tc alone, no chain of bonds joined the silica to the hafnia in 8 of 11 cells. The shift of such a cell is that of two separate faces with the oxide between them, and not of a bonded gate stack.", "check_against_measurements": "This method missed its check: for six elements, differences between mean shifts were 0.32 V off, where 0.25 was allowed and predicting no change gives 0.44. That supports a large change's direction, and not its size. The other quantities are unchecked. No measured shift was compared for Mo. No measured shift was compared for Tc.", "limits": "There is no silicon channel, gate metal or fixed charge, and the layer was put at the interface by hand. The potentials have no explicit long-range electrostatics. PET-MAD's energies favour large dipoles more than r²SCAN's do, so it probably exaggerates differences between layers. The slab's free faces can set its gap. The melt's height is fixed by an assumed volume for each oxide, which the added thickness mostly repeats.", "note": "This is one small glass. Its step scatters from glass to glass by 0.6 to 1.2 V, depending on the layer, so only the mean of many is a prediction. A state's shares are as the DFT code divides it among the atoms, and another division would give other shares.", "zero_of_the_shifts": "The blank only adds HfO₂ to HfO₂, which should shift nothing, yet its vacuum step lies 0.26 ± 0.05 V from that of the stack with no layer, for an unknown cause. So the zero of these shifts is unsure by about that much, and those from the blank were mostly more negative than the measured ones.", "r2SCAN": {"vacuum_step_hafnia_less_silica_eV": -2.522, "slab_gap_eV": 1.949, "highest_filled_state_shares": {"Si": 0.0, "O": 0.97, "Hf": 0.0, "Tc": 0.0, "Mo": 0.03}, "lowest_empty_state_shares": {"Si": 0.0, "O": 0.37, "Hf": 0.04, "Tc": 0.02, "Mo": 0.57}, "threshold_shift_V": 0.59, "largest_force_left_eV_per_angstrom": 0.238, "dopants": {"Mo": {"effective_coordination_number": 4.19, "oxygen_bond_angstrom": 1.802, "share_of_its_oxygens_on_Si": 0.04, "share_of_its_oxygens_on_Hf": 0.58}, "Tc": {"effective_coordination_number": 3.79, "oxygen_bond_angstrom": 1.707, "share_of_its_oxygens_on_Si": 0.12, "share_of_its_oxygens_on_Hf": 0.0}}, "Si_O_Si_bridges": 47, "oxygens_on_one_Si": 2, "O_O_bonds": 0}, "structure_from_the_learned_potentials": {"cell_angstrom": [10.5, 10.5, 31.0], "elements": "Si O O O O Si Si O O O Si O Si O O Si Si O Si Si O O O O O O O Si O O Si O O O O O O O Si O Si Si O O Si O Si O O O O Si O O O O Si O O O Si O O Si O O Si O O Si Si Si O Hf Hf O O O O O O O O Hf O Hf O O O O O Hf O Hf O Hf O O O O O Hf Hf O O Hf Hf O O O O O Hf Hf O O O O Hf Hf O O O O Hf Hf O O O O Hf Hf O O Hf Hf O Hf Hf O O O Hf O O O O Tc O O O Mo Mo Tc O O O O O O O O O O Mo O O O O O O Mo Mo O O Mo O", "tags": "000001011011011100101010101100101100001101100101011011011110000110100100221222121111112221212121122121112212111222111122122112111222222112212211111111111111111111111111111111111", "positions_angstrom": [[2.89, 8.423, 5.672], [7.888, 6.806, 6.02], [8.286, 2.009, 6.998], [9.665, 8.575, 5.524], [4.387, 8.602, 5.097], [8.959, 2.67, 11.29], [6.776, 9.222, 8.553], [4.154, 3.495, 9.586], [4.083, 1.727, 16.312], [8.072, 8.752, 7.69], [0.042, 9.259, 11.836], [0.056, 5.462, 10.358], [1.938, 3.24, 6.739], [7.245, 0.075, 9.3], [8.649, 6.129, 13.168], [9.059, 5.203, 9.758], [1.843, 8.073, 8.213], [3.144, 2.26, 6.259], [8.22, 7.055, 11.908], [1.388, 6.0, 6.214], [5.969, 2.041, 10.439], [4.971, 0.527, 5.507], [1.929, 9.737, 15.093], [1.742, 9.541, 5.315], [8.643, 3.647, 10.018], [8.966, 5.626, 8.208], [8.041, 6.134, 10.591], [9.443, 4.746, 13.43], [0.643, 9.047, 7.672], [0.4, 2.81, 6.435], [0.542, 1.144, 9.953], [2.182, 4.626, 5.976], [4.184, 8.17, 11.529], [8.759, 3.525, 12.626], [7.006, 9.18, 5.262], [5.868, 2.868, 5.951], [1.496, 6.551, 7.745], [10.315, 5.756, 5.916], [2.62, 7.859, 11.272], [6.151, 8.262, 9.704], [8.16, 8.385, 6.095], [6.828, 0.722, 10.728], [8.146, 1.284, 11.449], [10.125, 0.452, 6.044], [8.85, 5.644, 6.585], [2.142, 1.499, 9.881], [0.329, 9.528, 6.134], [2.232, 8.19, 9.735], [4.987, 1.571, 8.01], [10.478, 2.204, 11.038], [2.284, 6.324, 11.596], [9.874, 1.693, 7.016], [0.154, 10.188, 10.524], [5.992, 10.129, 11.56], [2.157, 7.042, 5.236], [6.774, 7.721, 12.199], [5.734, 8.548, 11.268], [2.059, 3.873, 11.003], [9.401, 8.134, 11.575], [5.635, 9.435, 7.427], [4.702, 1.822, 6.418], [6.578, 3.609, 8.312], [3.113, 8.473, 7.289], [1.201, 5.141, 11.476], [9.929, 8.965, 16.377], [1.97, 3.516, 8.324], [2.604, 3.075, 9.733], [10.328, 1.296, 8.501], [8.047, 4.34, 6.121], [5.456, 2.708, 9.084], [7.188, 3.207, 6.843], [5.518, 9.542, 5.813], [3.506, 2.216, 24.076], [0.005, 0.745, 25.469], [3.384, 5.054, 21.796], [7.002, 2.215, 24.08], [5.251, 4.702, 25.846], [5.257, 7.144, 25.896], [3.513, 8.568, 20.359], [5.258, 9.952, 25.842], [0.809, 0.362, 17.727], [5.686, 8.898, 18.447], [7.192, 1.301, 20.086], [3.463, 10.19, 21.689], [5.16, 1.001, 21.657], [0.033, 5.033, 21.818], [0.003, 4.743, 23.889], [0.0, 7.466, 24.083], [0.011, 9.994, 23.884], [8.849, 8.735, 22.234], [1.758, 9.949, 25.84], [1.726, 2.355, 20.489], [3.503, 4.744, 23.89], [5.485, 2.628, 20.293], [0.004, 2.218, 24.082], [6.885, 5.132, 21.814], [1.668, 8.921, 22.107], [3.504, 7.464, 24.086], [8.752, 4.703, 25.844], [7.228, 6.692, 20.35], [7.008, 7.462, 24.077], [8.875, 2.47, 20.6], [5.442, 7.89, 20.117], [10.24, 9.083, 20.251], [1.758, 1.891, 25.892], [3.506, 0.745, 25.467], [1.692, 7.638, 20.389], [8.75, 7.147, 25.903], [6.094, 2.036, 14.125], [8.74, 0.927, 22.064], [8.831, 3.635, 22.264], [3.51, 9.989, 23.885], [7.004, 5.996, 25.473], [8.752, 3.333, 24.371], [5.335, 3.685, 22.209], [5.33, 8.972, 22.143], [1.709, 6.244, 22.06], [7.259, 9.164, 20.353], [7.003, 0.747, 25.471], [8.753, 8.582, 24.368], [1.176, 8.22, 18.499], [1.751, 4.699, 25.844], [8.758, 9.956, 25.836], [5.094, 6.164, 21.534], [6.828, 10.436, 18.417], [1.753, 8.58, 24.368], [8.828, 10.389, 18.416], [8.738, 6.204, 22.106], [3.541, 3.6, 20.353], [5.252, 1.896, 25.899], [5.253, 3.335, 24.371], [5.257, 8.581, 24.369], [1.748, 7.141, 25.898], [7.004, 9.992, 23.888], [10.499, 5.995, 25.474], [6.898, 10.468, 21.839], [1.73, 3.658, 22.214], [1.755, 3.333, 24.369], [3.501, 5.994, 25.476], [3.117, 5.05, 17.108], [8.752, 1.895, 25.898], [7.005, 4.74, 23.889], [0.05, 10.396, 21.819], [8.756, 7.783, 18.65], [7.57, 5.293, 17.876], [2.211, 2.417, 18.418], [10.075, 5.894, 16.973], [9.885, 2.982, 16.142], [4.971, 6.43, 18.693], [3.035, 0.778, 20.018], [2.71, 5.886, 19.878], [0.42, 9.064, 14.778], [10.398, 9.508, 18.107], [8.547, 6.53, 17.303], [3.137, 10.031, 17.609], [9.151, 2.934, 17.687], [1.78, 0.97, 22.098], [0.477, 4.868, 12.905], [6.748, 0.474, 16.491], [5.163, 1.18, 18.734], [10.158, 9.941, 13.27], [5.146, 3.702, 18.511], [0.634, 7.438, 14.39], [7.842, 7.169, 15.916], [3.436, 1.135, 17.974], [0.003, 1.257, 20.274], [1.57, 8.752, 12.117], [9.646, 1.493, 15.4], [1.024, 3.206, 16.281], [7.162, 3.81, 20.34], [9.277, 4.312, 14.994], [3.908, 5.014, 18.582], [5.463, 0.934, 15.253], [0.019, 3.751, 20.274], [4.918, 10.063, 14.431], [8.788, 7.623, 20.717], [10.292, 6.577, 20.343]]}, "structure_after_r2SCAN": {"cell_angstrom": [10.5, 10.5, 31.0], "elements": "Si O O O O Si Si O O O Si O Si O O Si Si O Si Si O O O O O O O Si O O Si O O O O O O O Si O Si Si O O Si O Si O O O O Si O O O O Si O O O Si O O Si O O Si O O Si Si Si O Hf Hf O O O O O O O O Hf O Hf O O O O O Hf O Hf O Hf O O O O O Hf Hf O O Hf Hf O O O O O Hf Hf O O O O Hf Hf O O O O Hf Hf O O O O Hf Hf O O Hf Hf O Hf Hf O O O Hf O O O O Tc O O O Mo Mo Tc O O O O O O O O O O Mo O O O O O O Mo Mo O O Mo O", "tags": "000001011011011100101010101100101100001101100101011011011110000110100100221222121111112221212121122121112212111222111122122112111222222112212211111111111111111111111111111111111", "positions_angstrom": [[2.89, 8.423, 5.672], [7.888, 6.806, 6.02], [8.286, 2.009, 6.998], [9.665, 8.575, 5.524], [4.387, 8.602, 5.097], [8.993, 2.808, 11.39], [6.776, 9.222, 8.553], [4.164, 3.522, 9.555], [4.776, 3.41, 16.689], [8.072, 8.752, 7.69], [0.156, 9.428, 12.011], [0.18, 5.522, 10.278], [1.938, 3.24, 6.739], [7.278, 0.072, 9.321], [8.702, 6.177, 13.135], [9.133, 5.368, 9.786], [1.843, 8.073, 8.213], [3.144, 2.26, 6.259], [8.3, 7.23, 11.978], [1.388, 6.0, 6.214], [5.938, 2.03, 10.431], [4.971, 0.527, 5.507], [2.564, 10.497, 14.878], [1.742, 9.541, 5.315], [8.564, 3.914, 10.27], [8.966, 5.626, 8.208], [8.29, 6.512, 10.537], [9.609, 4.89, 13.452], [0.643, 9.047, 7.672], [0.4, 2.81, 6.435], [0.54, 1.203, 9.958], [2.182, 4.626, 5.976], [4.216, 8.286, 11.545], [9.009, 3.516, 12.846], [7.006, 9.18, 5.262], [5.868, 2.868, 5.951], [1.496, 6.551, 7.745], [10.315, 5.756, 5.916], [2.675, 7.924, 11.245], [6.148, 8.288, 9.72], [8.16, 8.385, 6.095], [6.875, 0.769, 10.732], [8.135, 1.441, 11.481], [10.125, 0.452, 6.044], [8.85, 5.644, 6.585], [2.149, 1.52, 9.892], [0.329, 9.528, 6.134], [2.238, 8.265, 9.729], [4.987, 1.571, 8.01], [10.466, 2.341, 10.952], [2.438, 6.361, 11.491], [9.874, 1.693, 7.016], [0.19, 10.289, 10.647], [6.09, 10.165, 11.602], [2.157, 7.042, 5.236], [6.79, 7.753, 12.226], [5.779, 8.601, 11.284], [2.115, 3.889, 11.01], [9.409, 8.41, 11.934], [5.635, 9.435, 7.427], [4.702, 1.822, 6.418], [6.578, 3.609, 8.312], [3.113, 8.473, 7.289], [1.316, 5.215, 11.403], [10.846, 9.962, 16.688], [1.97, 3.516, 8.324], [2.624, 3.088, 9.725], [10.328, 1.296, 8.501], [8.047, 4.34, 6.121], [5.455, 2.711, 9.074], [7.188, 3.207, 6.843], [5.518, 9.542, 5.813], [4.323, 3.77, 24.438], [0.822, 2.299, 25.831], [4.22, 6.52, 22.142], [7.818, 3.769, 24.443], [6.067, 6.256, 26.208], [6.073, 8.698, 26.259], [4.346, 10.076, 20.755], [6.074, 11.506, 26.204], [1.468, 1.641, 17.973], [6.46, 10.553, 18.851], [8.035, 2.738, 20.371], [4.29, 11.71, 22.035], [6.013, 2.486, 21.991], [0.862, 6.521, 22.184], [0.819, 6.297, 24.251], [0.817, 9.02, 24.446], [0.828, 11.548, 24.247], [9.672, 10.275, 22.603], [2.575, 11.503, 26.202], [2.503, 3.825, 20.835], [4.32, 6.298, 24.252], [6.274, 4.102, 20.627], [0.82, 3.772, 24.445], [7.678, 6.622, 22.17], [2.466, 10.428, 22.468], [4.32, 9.018, 24.448], [9.568, 6.257, 26.206], [8.028, 8.129, 20.695], [7.825, 9.016, 24.44], [9.672, 3.943, 20.998], [6.279, 9.406, 20.433], [11.003, 10.521, 20.573], [2.574, 3.445, 26.254], [4.323, 2.299, 25.829], [2.535, 9.117, 20.791], [9.566, 8.701, 26.266], [6.842, 4.176, 14.698], [9.538, 2.444, 22.438], [9.648, 5.171, 22.636], [4.326, 11.543, 24.248], [7.821, 7.55, 25.835], [9.569, 4.887, 24.733], [6.097, 5.206, 22.574], [6.165, 10.483, 22.506], [2.568, 7.724, 22.449], [8.131, 10.545, 20.73], [7.819, 2.301, 25.834], [9.57, 10.136, 24.731], [2.047, 9.612, 18.89], [2.568, 6.253, 26.207], [9.574, 11.51, 26.199], [5.903, 7.658, 21.87], [7.629, 12.042, 18.626], [2.57, 10.134, 24.73], [9.523, 11.504, 18.57], [9.529, 7.736, 22.489], [4.34, 5.071, 20.661], [6.068, 3.45, 26.261], [6.07, 4.889, 24.733], [6.073, 10.135, 24.732], [2.564, 8.695, 26.26], [7.821, 11.546, 24.25], [11.316, 7.549, 25.836], [7.747, 11.909, 22.159], [2.544, 5.152, 22.562], [2.571, 4.887, 24.731], [4.318, 7.548, 25.838], [3.953, 6.534, 17.464], [9.568, 3.449, 26.26], [7.822, 6.294, 24.252], [0.837, 11.849, 22.146], [9.672, 8.965, 19.011], [8.562, 6.388, 18.392], [2.84, 3.829, 18.751], [10.999, 6.971, 17.366], [10.598, 3.658, 16.259], [5.8, 8.022, 18.975], [3.881, 2.303, 20.365], [3.573, 7.389, 20.249], [1.062, 9.749, 14.933], [11.168, 10.719, 18.347], [9.492, 7.623, 17.737], [3.899, 11.609, 17.859], [9.931, 3.803, 17.825], [2.578, 2.452, 22.431], [0.601, 5.074, 12.851], [7.459, 2.168, 16.738], [5.931, 2.773, 19.033], [10.529, 10.255, 13.416], [6.006, 5.288, 18.885], [1.332, 8.096, 14.84], [8.736, 8.18, 16.338], [4.181, 2.692, 18.305], [0.783, 2.711, 20.621], [1.625, 8.746, 12.154], [10.446, 2.096, 15.645], [1.707, 4.086, 16.239], [7.956, 5.239, 20.762], [9.719, 4.765, 15.087], [4.758, 6.575, 18.927], [6.213, 2.863, 15.559], [0.801, 5.223, 20.645], [5.711, 12.207, 14.435], [9.589, 9.074, 21.097], [11.161, 8.061, 20.8]]}, "run_times": ["melt and quench of 2 cells with the learned potential PET-MAD, 64 runs (177 atoms): 2,484 to 8,202 s each on 4 vCPUs (AMD EPYC, Intel Xeon).", "r²SCAN relaxation, 128 runs (177 atoms): 149 to 1,150 s each on 16 vCPUs (AMD EPYC, Intel Xeon).", "HSE06 single point, 4 runs (177 atoms): 838 to 1,922 s each on 16 vCPUs (AMD EPYC, Intel Xeon)."]}